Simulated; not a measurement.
{"subject": "SiGe with N on 3.12% of the Ge sites (7.3×10²⁰ cm⁻³)", "series": ["Dopants on 3.12% of the Ge sites of SiGe (7.3×10²⁰ cm⁻³)", "N on Ge in SiGe"], "host": {"name": "SiGe", "space_group": "F-43m", "conventional_vectors_ang": {"a": [5.547, 0.0, 0.0], "b": [0.0, 5.547, 0.0], "c": [0.0, 0.0, 5.547]}, "about": "Its lattice was relaxed beforehand in our DFT code, with r²SCAN. It's an ordered model of an alloy whose real crystals are usually disordered.", "conduction_edge_at": "0.83 of the way from Γ to X", "valence_edge_at": "Γ"}, "cell": {"about": "One neutral dopant in a periodic cell with the undoped lattice, so the dopants form an ordered array, all of them substitutional, with no pairs, clusters or compensating defects. It doesn't show whether so much can be dissolved, or how much of it would be active in a real sample. In particular, one neutral dopant can't form a negative DX centre by taking another's electron.", "formula": "Ge31Si32N", "nearest_dopants_apart_ang": 11.1, "vectors_ang": [[11.094, 0.0, 0.0], [0.0, 11.094, 0.0], [0.0, 0.0, 11.094]]}, "structure": {"method": "r²SCAN in VASP 6.6.1 (our patched build), on a k-mesh of 3×3×3, through Γ, with our own optimiser. PBEsol first relaxed 6 starts with no symmetry in a cell of 64 atoms: the dopant on its site, with its neighbours moved out or in, with a bond broken in either of two ways, and shaken. r²SCAN then relaxed the lowest few there, each with the symmetry that it nearly had, and the best once more with no symmetry and a bond stretched. A form with less symmetry is taken only if it's lower by about 0.03 eV. In r²SCAN, a dopant whose valence differs from the replaced atom's began with a moment, and unless one is given lost it, or was lower without it. A hybrid's own relaxation, which wasn't run, might trap a carrier that this leaves free.", "site": "Ge site, beside 4 Si", "point_group": "3m", "keeps_the_site's_symmetry": false, "dopant's_move_ang": 0.62, "bonds_ang": ["Si 1.850", "Si 1.850", "Si 1.850", "Si 3.180"], "moment_bohr_magnetons": 1.0, "the_replaced_atom's_bonds_ang": ["Si 2.402", "Si 2.402", "Si 2.402", "Si 2.402"], "atoms_near_the_dopant_ang": ["N 0.000 0.000 0.000", "Si -0.876 -0.876 1.373", "Si -0.876 1.373 -0.876", "Si 1.373 -0.876 -0.876", "Si 1.836 1.836 1.836", "Ge 0.318 -2.408 -2.408", "Ge -2.408 0.318 -2.408", "Ge -2.408 -2.408 0.318", "Ge 0.362 3.000 -2.312", "Ge 0.362 -2.312 3.000", "Ge 3.000 0.362 -2.312", "Ge 3.000 -2.312 0.362", "Ge -2.312 0.362 3.000", "Ge -2.312 3.000 0.362", "Si -3.835 -1.056 -1.056", "Si -1.056 -3.835 -1.056", "Si -1.056 -1.056 -3.835"], "other_forms": [{"energy_over_it_eV": 0.32, "site": "Ge site, beside 4 Si", "point_group": "-43m", "keeps_the_site's_symmetry": true, "dopant's_move_ang": 0.0, "bonds_ang": ["Si 2.048", "Si 2.048", "Si 2.048", "Si 2.048"]}]}, "lattice_strain": {"method": "r²SCAN in VASP 6.6.1 (our patched build): the doped cell's stress, less the undoped cell's and corrected for the plane waves' cutoff and the forces left on its atoms, over the host's stiffness. This is the strain that would free the cell, to first order, averaged over the dopant's orientations. It includes the free carriers' own effect. The bands below are at the undoped lattice, and the gap's further change is the undoped host's under this strain, in r²SCAN.", "known_error": "Against measured lattices, for 17 dopants in Si, Ge, diamond, GaAs, GaSb and two oxides, the median error in the strain over the dopants' density was 0.25 Å³, or 9%, with every sign right, which passed our check. In those oxides, Nb's in SrTiO₃ was 1% too large, and Sn's in In₂O₃ 37% too small. It has no layered host.", "mean_linear_strain_percent": -0.476, "linear_strain_over_the_dopants'_density_ang3": -6.5, "gap's_further_change_eV": -0.022}, "bands": {"method": "Each method is a self-consistent run in VASP 6.6.1 (our patched build) on the structure above, with a Gaussian smearing of 0.08 eV and no spin–orbit coupling. Our own script unfolds its orbitals by projecting them on the host's Bloch states. A doped cell's band edge is where most of the weight of the host's edge state has gone, so the dopant's own states may lie in the gap beyond it. Where the dopant splits degenerate states, an edge or valley is the mean of those that fold onto one k-point of the cell. Changes are from the same cell with no dopant, and an edge's own shift is against the mean potential at the cores of the host's atoms beyond the dopant's neighbours. A share on an atom is that of the weight within all the atoms' spheres. Carriers count as free where over half of their orbital (or 35%, if that gives a whole number of them) lies on the host's few states nearest the edge, or nearly all on its nearest dozen, and the edge itself holds some. Two filled orbitals that share one such state evenly count as one. The plane waves reach 430 eV, with the PAW files Ge_GW, N_GW and Si_GW. Levels are from the doped cell's valence edge, and their ranges are over the k-points that were run. The dopant's own are the states with over a quarter of their weight on it, within the energies that were looked at. For these levels, an edge that isn't well defined is taken as the undoped cell's, aligned by the potential at the cores, or, in a cell with no free carriers or partly filled band, as its lowest empty level, if that is higher.", "known_error": "Which of a dopant's carriers are bound, and its own levels, weren't checked against measurements, and one dopant in a cell can't be a mixture of charge states. Mo on 6.25% of In₂O₃'s In sites has no free electrons here in HSE06, though measured Mo-doped films have 2 to 5×10²⁰ cm⁻³. In our tests on F in ZnO and Al in Si, a cutoff of 620 eV with finer grids moved the meta-GGAs' change of gap, Fermi level and mass by at most 1%. For Al in 54 atoms of Si, a finer k-mesh moved HSE06's by 3%, 1% and under 1%. The array's shape matters. For 147 dopants in two shapes of cell, scaled to one concentration, r²SCAN's change of gap differed by a median of 0.012 eV (28% of it), and for one in ten by over 0.04 eV, or more than its own size.", "HSE06, a screened hybrid": {"k_mesh": "2×2×2, shifted off Γ", "spin": "It was started with a moment, and the array's moments are all parallel. An edge's level is the two spins' mean.", "outcome": "It gives no free carriers.", "moment_bohr_magnetons": {"cell": 1.0, "in_the_dopant's_sphere": 0.05, "in_its_neighbours'": 0.24}, "undoped_gap_eV": 1.091, "conduction_edge": {"note": "It isn't well defined, since the dopant spreads its weight over levels that lie well apart.", "split_in_the_minority_spin_between": [{"shift_eV": -0.183, "weight_percent": 39}, {"shift_eV": 0.079, "weight_percent": 25}, {"shift_eV": 0.208, "weight_percent": 29}]}, "valence_edge": {"shift_eV": -0.047, "weight_kept_percent": 88, "on_the_dopant_percent": 1.5, "split_in_the_minority_spin_between": [{"shift_eV": -0.076, "weight_percent": 60}, {"shift_eV": -0.018, "weight_percent": 28}], "minority_spin_over_majority_eV": -0.02}, "gap_between_the_cell's_filled_and_empty_bands_at_the_k_points_run_eV": 0.492, "next_valleys": [{"band": "conduction", "at": "L", "from_the_edge_when_undoped_eV": 0.427, "change_eV": null}], "impurity_bands_in_the_gap": [{"spin": "minority", "range_at_its_few_k_points_eV": [0.6, 1.08], "on_the_dopant_percent": 9, "on_its_neighbours_percent": 29, "can_hold_electrons": 1}], "energies_looked_at_eV": [-0.9, 3.1], "notes": ["Its k-mesh is too coarse to give a wide band's mean level or filling, and may part one such band into several entries."]}, "r²SCAN, a meta-GGA": {"k_mesh": "6×6×6, shifted off Γ", "spin": "It was started with a moment, and the array's moments are all parallel. An edge's level is the two spins' mean.", "outcome": "It gives no free carriers.", "moment_bohr_magnetons": {"cell": 1.0, "in_the_dopant's_sphere": 0.06, "in_its_neighbours'": 0.24}, "undoped_gap_eV": 0.774, "conduction_edge": {"note": "It isn't well defined, since the dopant spreads its weight over levels that lie well apart.", "split_in_the_minority_spin_between": [{"shift_eV": -0.186, "weight_percent": 38}, {"shift_eV": 0.071, "weight_percent": 23}, {"shift_eV": 0.189, "weight_percent": 32}]}, "valence_edge": {"shift_eV": -0.059, "weight_kept_percent": 86, "on_the_dopant_percent": 1.7, "split_in_the_minority_spin_between": [{"shift_eV": -0.079, "weight_percent": 60}, {"shift_eV": -0.037, "weight_percent": 26}], "minority_spin_over_majority_eV": -0.015}, "gap_between_the_cell's_filled_and_empty_bands_at_the_k_points_run_eV": 0.203, "next_valleys": [{"band": "conduction", "at": "L", "from_the_edge_when_undoped_eV": 0.421, "change_eV": null}], "impurity_bands_in_the_gap": [{"spin": "minority", "mean_eV": 0.73, "range_eV": [0.29, 0.91], "filled_percent": 0, "on_the_dopant_percent": 10, "on_its_neighbours_percent": 30, "can_hold_electrons": 1}], "energies_looked_at_eV": [-1.1, 2.1]}, "TASK, a meta-GGA made for band gaps": {"k_mesh": "6×6×6, shifted off Γ", "spin": "It was started with a moment, and the array's moments are all parallel. An edge's level is the two spins' mean.", "outcome": "It gives no free carriers.", "moment_bohr_magnetons": {"cell": 1.0, "in_the_dopant's_sphere": 0.05, "in_its_neighbours'": 0.29}, "undoped_gap_eV": 1.106, "conduction_edge": {"note": "It isn't well defined, since the dopant spreads its weight over levels that lie well apart.", "split_in_the_minority_spin_between": [{"shift_eV": -0.205, "weight_percent": 37}, {"shift_eV": 0.062, "weight_percent": 22}, {"shift_eV": 0.192, "weight_percent": 33}]}, "valence_edge": {"shift_eV": -0.057, "weight_kept_percent": 88, "on_the_dopant_percent": 1.5, "split_in_the_minority_spin_between": [{"shift_eV": -0.084, "weight_percent": 60}, {"shift_eV": -0.033, "weight_percent": 28}], "minority_spin_over_majority_eV": -0.022}, "gap_between_the_cell's_filled_and_empty_bands_at_the_k_points_run_eV": 0.5, "next_valleys": [{"band": "conduction", "at": "L", "from_the_edge_when_undoped_eV": 0.541, "change_eV": null}], "impurity_bands_in_the_gap": [{"spin": "minority", "mean_eV": 1.04, "range_eV": [0.62, 1.21], "filled_percent": 0, "on_the_dopant_percent": 10, "on_its_neighbours_percent": 31, "can_hold_electrons": 1}], "energies_looked_at_eV": [-1.0, 2.5]}, "LAK, a meta-GGA made for gaps and bonding": {"k_mesh": "6×6×6, shifted off Γ", "spin": "It was started with a moment, and the array's moments are all parallel. An edge's level is the two spins' mean.", "outcome": "It gives no free carriers.", "moment_bohr_magnetons": {"cell": 1.0, "in_the_dopant's_sphere": 0.06, "in_its_neighbours'": 0.27}, "undoped_gap_eV": 1.112, "conduction_edge": {"note": "It isn't well defined, since the dopant spreads its weight over levels that lie well apart.", "split_in_the_minority_spin_between": [{"shift_eV": -0.191, "weight_percent": 37}, {"shift_eV": 0.072, "weight_percent": 19}, {"shift_eV": 0.169, "weight_percent": 36}]}, "valence_edge": {"shift_eV": -0.041, "weight_kept_percent": 89, "on_the_dopant_percent": 1.5, "split_in_the_minority_spin_between": [{"shift_eV": -0.071, "weight_percent": 60}, {"shift_eV": -0.002, "weight_percent": 29}], "minority_spin_over_majority_eV": -0.016}, "gap_between_the_cell's_filled_and_empty_bands_at_the_k_points_run_eV": 0.503, "next_valleys": [{"band": "conduction", "at": "L", "from_the_edge_when_undoped_eV": 0.451, "change_eV": null}], "impurity_bands_in_the_gap": [{"spin": "minority", "mean_eV": 1.05, "range_eV": [0.61, 1.21], "filled_percent": 0, "on_the_dopant_percent": 11, "on_its_neighbours_percent": 29, "can_hold_electrons": 1}], "energies_looked_at_eV": [-1.1, 2.4]}, "agreement": "The methods agree on the number of free carriers."}, "run_times": ["PBEsol relaxation of a doped cell in VASP, 6 runs (64 atoms): 212 to 551 s each on 8 vCPUs (AMD EPYC).", "r²SCAN relaxation of a doped cell in VASP, 3 runs (64 atoms): 1,095 to 2,837 s each on 32 vCPUs (AMD EPYC).", "r²SCAN relaxation of a doped cell in VASP (64 atoms): 683 s on 16 vCPUs (AMD EPYC).", "r²SCAN stress of the doped cell in VASP (64 atoms): 4,462 s on 32 vCPUs (AMD EPYC).", "r²SCAN stress of the undoped cell in VASP (64 atoms): 699 s on 16 vCPUs (AMD EPYC).", "r²SCAN bands of the doped cell in VASP (64 atoms): 2,404 s on 32 vCPUs (AMD EPYC).", "r²SCAN bands of the undoped cell in VASP (64 atoms): 700 s on 32 vCPUs (AMD EPYC).", "TASK bands of the doped cell in VASP (64 atoms): 2,004 s on 32 vCPUs (AMD EPYC).", "TASK bands of the undoped cell in VASP (64 atoms): 492 s on 32 vCPUs (AMD EPYC).", "LAK bands of the doped cell in VASP (64 atoms): 2,944 s on 32 vCPUs (AMD EPYC).", "LAK bands of the undoped cell in VASP (64 atoms): 863 s on 32 vCPUs (AMD EPYC).", "HSE06 bands of the doped cell in VASP (64 atoms): 3,610 s on 32 vCPUs (Intel Xeon).", "HSE06 bands of the undoped cell in VASP (64 atoms): 1,522 s on 32 vCPUs (AMD EPYC)."]}